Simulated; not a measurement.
{"formula": "Y4Al2O9", "space_group": "P2_1/c", "property": "point defect", "of": {"defect": "Si on Al's site", "site": ["Al", "4e", 0.4551, 0.1748, 0.1243]}, "method": {"name": "HSE06 supercell at one k-point, with the atoms held where r²SCAN left them after a search in PBEsol, and corrected for its size", "program": "VASP 6.6.1, with our DFT code for the band gap and the permittivities, and pydefect 0.10.1 for the correction", "known_error": "Twenty donors' levels were 0.13 eV from measured ones on average, but the eight deeper than 0.1 eV were 0.3 off and the worst 1.2."}, "notes": ["Charges from +1 to −1 were calculated, in a supercell of 120 atoms whose images lie 11.2 Å apart. There, at one mean-value k-point, away from Γ, VASP relaxed eleven defect structures with PBEsol, and then, with r²SCAN, the best at each charge that the defect held. A relaxation stops, often at its first step in the second functional, once it is predicted to gain under 4 meV more in the first or 8 meV in the second, and that gain is counted. One that runs out of steps may have up to 50 meV left. The size correction (after Kumagai and Oba) uses a static permittivity of 12.4 to 14.3 by axis. Of two sites it is on the one that is lowest at a charge of +1, by 0.10 eV in PBEsol. Its other charges were started only there, and on another site its levels may differ.", "Only the nearest neighbours are listed, so longer bonds may be left out.", "The remaining notes are on the crystal's structure and ground state.", "The gap in r²SCAN is typically 20 to 30% too narrow, by our tests."], "caution": "Some of these results are doubtful; see the notes after them.", "structure": {"cell": {"a": 7.347, "b": 10.415, "c": 11.135, "beta": 108.35}, "sites": [["Y", "4e", 0.0852, 0.117, 0.4117], ["Y", "4e", 0.2321, 0.6118, 0.7131], ["Y", "4e", 0.2764, 0.0941, 0.8051], ["Y", "4e", 0.4092, 0.6326, 0.0587], ["Al", "4e", 0.0883, 0.6801, 0.3842], ["Al", "4e", 0.4551, 0.1748, 0.1243], ["O", "4e", 0.0258, 0.5244, 0.3293], ["O", "4e", 0.0332, 0.2286, 0.7477], ["O", "4e", 0.1134, 0.7366, 0.5366], ["O", "4e", 0.1891, 0.0033, 0.6064], ["O", "4e", 0.3185, 0.7228, 0.3824], ["O", "4e", 0.3218, 0.2366, 0.9779], ["O", "4e", 0.3334, 0.0002, 0.3911], ["O", "4e", 0.4329, 0.0104, 0.1414], ["O", "4e", 0.4759, 0.2418, 0.7659]], "relaxed_in": "r²SCAN", "starting_structure": "a calculated one from the Materials Project"}, "values": {"host_band_gap_eV": 6.13, "stable_charges": null, "transition_levels": [{"charges": "+1/-1", "above_valence_band_eV": null, "below_conduction_band_eV": null}]}, "ground_state": {"method": "r²SCAN", "program": "our DFT code", "energy_above_hull_meV_per_atom": 22, "magnetic_order": "none"}, "notes_on_the_results": {"notes": ["VASP then ran HSE06 on two of the defect's structures and on the perfect cell, with the atoms held. Those are the states that were stable in r²SCAN or might become so, and the hybrid hasn't tested any other charge. The valence-band top is the perfect cell's highest level, moved by r²SCAN's step from its k-point to the true top, and the gap of 6.1 eV is HSE06's by our DFT code.", "The study in r²SCAN has these doubts. At a charge of −1, but for the move of the conduction-band bottom to HSE06's, electrons are bound hardly more deeply than in the perfect crystal, if at all, and may lie on the host. So that charge isn't counted. Whether a charge more negative than +1 is stable isn't known, since that turns on an energy that this method can't give. The hybrid ran only on its structures, so a level beside a charge of −1 isn't settled here either.", "As the Fermi level rises through the gap, the defect's charge seems to go from +1 to −1. (+1/−1) isn't settled: at a charge of 0, the search for a trapped electron found only one that has at most a quarter of its orbital on any one atom, and whose depth this method can't give. Such a carrier can still be a small polaron that one atom shares with its neighbours. By r²SCAN or r²SCAN+rVV10, with the self-interaction taken out, most that we examined had over two thirds of their orbital on seven atoms. Whatever that state's energy, the charges +1 and −1 cross 5.46 eV above the valence-band top and 0.67 eV below the conduction-band bottom, so the donor level is at least that deep. The charge of −1 may not be stable at all, since the state at a charge of 0 may lie lower.", "Counting from the valence-band top, the study from r²SCAN's energies, in the same gap, has (+1/−1) unsettled at 5.42 eV. Not all of that study's levels are settled.", "At a charge of +1, it has 4 O at 1.62 to 1.65 Å, where Al had 4 O at 1.74 to 1.76 Å. At a charge of −1, it has 3 O at 1.69 to 1.72 Å, where Al had 4 O at 1.74 to 1.76 Å (of which 1 O is now 2.83 Å away), and lies 1.0 Å off the site.", "HSE06 often makes so wide a gap too narrow, by a few tenths of an eV or, in the widest, by over 2 eV, so levels may lie further from one edge or both than is given, and one just inside the true gap may be missed.", "Another form of this crystal is 2 meV per atom lower, so this one may be unstable to a distortion that this supercell can't hold."]}, "run_times": {"this_property": ["Our DFT code, r²SCAN single point (60 atoms, 12 k-points): 17 s on 16 vCPUs (AMD EPYC).", "Our DFT code, HSE06 single point with band energies (60 atoms, 6 k-points, bands at 1 k-point): 2.3 min on 32 vCPUs (AMD EPYC).", "Our DFT code, r²SCAN single point with band energies (60 atoms, 36 k-points, bands at 4 k-points): 21 s on 16 vCPUs (AMD EPYC).", "Our DFT code, r²SCAN DFPT Γ-point phonons, permittivity and Born charges with their ground state (60 atoms, 12 k-points, further k-points of its own for the field's response): 6.9 min on 16 vCPUs (AMD EPYC).", "pydefect, finite-size charge corrections, 20 runs: 2 to 8 s each on 4 vCPUs, summing to 69 s.", "Its runs, timed or not, include those on the perfect crystal, and the semilocal search for the defect's structures."]}}